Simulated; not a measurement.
{"property": "XPS core-level shifts at a defect", "host": "rutile TiO₂", "formula": "TiO2", "space_group": "P4_2/mnm", "defect": "Sc on a site of Ti", "symbol": "Sc_Ti(-1)", "charge": -1, "series": ["Core-level shifts of the host's atoms around a guest on a site of Ti in rutile TiO₂"], "method": "Every value is calculated by DFT, and not measured, in the plane-wave PAW program VASP 6.6.1. The cell has 144 sites, on a lattice from r²SCAN in our DFT code, with one mean-value k-point, a cutoff of 410 eV and the PAW files O, Sc_sv and Ti_sv. The start is the lowest state of this charge in an earlier search of many sites, shapes and spins, in r²SCAN and HSE06. Its relaxation is in the meta-GGA r²SCAN, as a closed shell. That state's bonds, charges and core levels are used to choose at most three atoms, within 5.5 Å of the defect. On that structure, r²SCAN, the screened hybrid HSE06 and the GGA PBEsol give each one's binding energy as the difference of two total energies (ΔSCF), without and with a whole core hole. Its electron leaves the cell, the valence electrons relax, and the atoms and the other core electrons are held. The hole has no spin, and there is no spin–orbit coupling. Such an energy holds a constant of the PAW file, so only its shift is given, from a reference in the same supercell. Our own code aligns each cell with the perfect one by its far atoms' core levels, and takes out the potential of a charged defect's images, as Kumagai and Oba's point charges (Phys. Rev. B 89, 195205) in the crystal's calculated static permittivity. Bader charges are from critic2, with the smooth valence density summed in the whole density's basins, so they can differ from all-electron ones. The warm-ups start from neutral atoms' density, which in a charged cell draws a harmless warning from VASP's mixer (BRMIX).", "definitions": "A positive shift is to a higher binding energy. It's that between two peaks of one sample, with one Fermi level, in the limit of few defects. A defect that moves the Fermi level also moves all the peaks together, which isn't counted. A charged defect's own potential is counted, with no screening by free carriers or by a nearby defect of the other sign. The initial-state part is from the Kohn–Sham core level in the ground state, and the screening part is the rest, which is negative where the electrons screen the hole better than at the reference. The final state is the one that an SCF with a closed shell reached, and there are no satellites, widths or intensities. Few atoms lie beside a dilute defect, so a shift doesn't show that its peak could be seen. A small v is a vacancy.", "lab_check": "This method missed its lab check, whose mark was a mean miss of 25%. On 36 shifts of a host's atom with one or two known bonds changed, r²SCAN's mean miss was 0.63 eV, or 56% of the measured shifts' mean size (59% in HSE06 and 52% in PBEsol). Of the 34 that were measured at 0.3 eV or more, it gave 33 the right sign and 1 almost no shift, but it gave the smaller shift of Si–H in silicon the wrong sign. All are lines of O, C, Si, Ge or As, so no metal's line was checked, and none was measured at a lone defect in a bulk crystal. They are of the same bond at a surface, at an interface or in a film, where its strain, screening and charge differ. Our shift was too large in 13 of the 14 where our defect was charged (mostly O–H), and too small in 15 of the 22 where it was neutral. On 6 shifts between two forms of a guest, mostly in heavily doped or implanted samples, r²SCAN's mean miss was 2.55 eV (89%), with every sign right. Most of that miss is from two shifts in SiO₂ between forms of opposite charge, which it made about 2.5 times too large.", "known_error": "In our tests in r²SCAN, a cell about twice as large moved 35 shifts at 16 charged defects by a mean 0.02 eV (1.5% of their mean size) and at most 0.08, and 12 shifts at 6 neutral ones by a mean 0.04 eV (6%) and at most 0.15, at a deep defect in silicon. A cutoff of 600 eV with harder PAW files for the light elements moved 20 shifts by a mean 0.01 eV (0.7%). Like atoms' core levels in the perfect cells differ by up to 0.04 eV, and mostly by under 0.01, so a shift of under 0.1 eV means little. Searching 47 defects again, with three times the random moves, found a state that was over 0.1 eV lower at 5 of their 154 stable charges (3%), all in oxides.", "notes": ["Sc's own line isn't given, as this defect is the reference for Sc's other forms in this crystal."], "lines": [{"line": "O 1s", "atom": "O7", "which": "the O whose bonds the defect changes most, or one of several such, which is on or near a site of its own, 2.1 Å from the nearest part of the defect", "neighbours_in_r²SCAN": "2 Ti at 1.90 to 1.91 Å and 1 Sc at 2.07 Å", "Bader_charge_in_r²SCAN_e": -1.19, "against": "the line of O in the perfect crystal", "shift_eV": {"r²SCAN": -0.13, "HSE06": -0.16, "PBEsol": -0.11}, "agreement_between_methods": "The three methods agree on the sign. They span 0.05 eV, or 38% of their mean size.", "parts_in_r²SCAN_eV": {"initial_state": -0.23, "screening": 0.1}, "alignment_and_images_included_in_r²SCAN_eV": 0.0, "reference_sites_in_r²SCAN": [{"neighbours": "3 Ti at 1.95 to 1.98 Å", "Bader_charge_e": -1.17}]}, {"line": "Ti 2p", "atom": "Ti8", "which": "of the Ti at and around the defect, the one with the largest initial-state shift, which is on or near a site of its own, 3.0 Å from the nearest part of the defect", "neighbours_in_r²SCAN": "6 O at 1.90 to 2.00 Å", "Bader_charge_in_r²SCAN_e": 2.33, "against": "the line of Ti in the perfect crystal", "shift_eV": {"r²SCAN": -0.15, "HSE06": -0.16, "PBEsol": -0.13}, "agreement_between_methods": "The three methods agree on the sign. They span 0.03 eV, or 20% of their mean size.", "parts_in_r²SCAN_eV": {"initial_state": -0.19, "screening": 0.04}, "alignment_and_images_included_in_r²SCAN_eV": 0.0, "reference_sites_in_r²SCAN": [{"neighbours": "6 O at 1.95 to 1.98 Å", "Bader_charge_e": 2.34}]}], "structure_in_r²SCAN": {"shape": "One Sc lies on a 6-fold site of Ti, with 6 O at 2.06 to 2.07 Å.", "largest_force_eV_per_Å": 0.03, "triplet_above_the_closed_shell_at_this_structure_and_k_point_eV": 2.37, "nearest_and_most_shifted_atoms": {"columns": "atom, x, y and z (Å from the defect's middle), Bader charge (e), and initial-state shift (eV; O 1s and Ti 2p) from its own site in the perfect crystal, or for one of the defect's own atoms from its reference", "rows": ["Sc1 0.000 0.000 0.000 +2.10 –", "O2 -1.456 -1.457 0.000 -1.18 -0.14", "O3 1.458 1.456 0.000 -1.18 -0.15", "O4 -0.929 0.929 1.601 -1.19 -0.23", "O5 0.930 -0.929 -1.601 -1.19 -0.23", "O6 -0.930 0.931 -1.600 -1.19 -0.23", "O7 0.930 -0.930 1.601 -1.19 -0.23", "Ti8 -0.001 0.008 -2.977 +2.33 -0.19", "Ti9 0.002 -0.001 2.979 +2.33 -0.18", "O10 -3.177 1.383 -0.001 -1.18 +0.00", "O11 -1.383 3.177 0.000 -1.18 +0.00", "O12 1.384 -3.178 0.000 -1.18 +0.00", "O13 3.178 -1.383 0.001 -1.18 +0.00", "Ti14 2.277 -2.273 -1.476 +2.33 -0.04", "Ti15 -2.279 2.274 1.481 +2.33 -0.04", "Ti16 2.278 -2.279 1.487 +2.33 -0.04"]}, "primitive_cell_Å": ["0.0000 0.0000 2.9532", "4.5962 0.0000 0.0000", "0.0000 4.5962 0.0000"], "supercell_matrix": [[3, 0, 2], [-3, 2, 0], [-3, 0, 2]], "nearest_image_Å": 12.8}, "run_times": ["r²SCAN relaxation in VASP, with core levels and a triplet's single point (144 atoms): 2,053 s on 16 vCPUs (AMD EPYC).", "r²SCAN relaxation of the perfect cell in VASP, with core levels and Bader charges (144 atoms): 364 s on 16 vCPUs (AMD EPYC).", "r²SCAN single point in VASP, and its Bader charges in critic2, 2 runs (144 atoms): 256 to 387 s each on 16 vCPUs (AMD EPYC).", "r²SCAN single points without a core hole and with each, in VASP, from a semilocal warm-up, 3 runs (144 atoms): 408 to 1,751 s each on 16 vCPUs (AMD EPYC, Intel Xeon).", "HSE06 single point without a core hole, in VASP, from a semilocal warm-up, 2 runs (144 atoms): 1,657 to 2,024 s each on 16 vCPUs (AMD EPYC, Intel Xeon).", "HSE06 single point with a core hole, in VASP, from a semilocal warm-up, 4 runs (144 atoms): 2,294 to 3,038 s each on 16 vCPUs (AMD EPYC, Intel Xeon).", "PBEsol single points without a core hole and with each, in VASP, from a semilocal warm-up, 3 runs (144 atoms): 265 to 708 s each on 16 vCPUs (AMD EPYC).", "PBEsol single point without a core hole, in VASP, from a semilocal warm-up (144 atoms): 177 s on 16 vCPUs (AMD EPYC)."]}